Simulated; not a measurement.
{"formula": "Sc2S3", "space_group": "Fddd", "property": "pair of antisites", "of": {"defect": "S and Sc on each other's sites", "ends_as": "another defect, in which an exchanged atom lies far from the site that it was given", "charge": 0}, "method": {"name": "r²SCAN supercell, relaxed in a fixed cell", "program": "dft", "known_error": "It wasn't checked against measurement; in seven tests a larger cell changed it by up to 0.34 eV, and may change it by more where the two atoms aren't neighbours or leave their sites."}, "notes": ["Two nearby atoms of unlike elements, from among S and Sc, were exchanged in a supercell of 60 atoms that repeats every 10.4 Å, and all atoms were relaxed in the fixed cell.", "Only the neutral defect was calculated, though in a crystal with a gap a charged one may cost less.", "An element's sites are numbered in the order in which the structure lists them.", "The remaining notes are on the crystal's structure and ground state.", "The gap in r²SCAN is typically 20 to 30% too narrow, by our tests."], "caution": "Some of these results are doubtful; see the notes after them.", "values": {"energy_to_exchange_two_nearby_atoms_eV": 6.69}, "structure": {"origin_choice": 2, "cell": {"a": 7.413, "b": 10.42, "c": 22.12}, "sites": [["Sc", "16g", 0.125, 0.125, 0.0414], ["Sc", "16g", 0.125, 0.125, 0.3774], ["S", "16e", 0.3653, 0.125, 0.125], ["S", "32h", 0.1166, 0.3702, 0.2056]], "relaxed_in": "r²SCAN", "starting_structure": "a calculated one from the Materials Project"}, "ground_state": {"method": "r²SCAN", "program": "dft", "energy_above_hull_meV_per_atom": 0, "magnetic_order": "none"}, "notes_on_the_results": {"notes": ["The cheapest pair that stays exchanged is S1–Sc2 (4.59 Å), whose exchange takes 6.69 eV.", "The exchanged Sc ends 2.7 Å and the exchanged S ends 1.7 Å from the site that it was given, so the energy is that of what the swap turns into, and not of a plain pair of antisites. The distances that shorten by 0.4 Å or more, to under 3.6 Å, are 1 S–Sc from 3.85 to 2.46 Å, 3 S–Sc from 3.72 to 2.55 Å, 1 S–Sc from 5.37 to 2.55 Å, 2 S–Sc from 3.76 to 2.64 Å, 1 S–S from 2.57 to 2.07 Å, 1 S–Sc from 3.71 to 2.99 Å and 4 more, which may include new bonds. Besides, 2 S and 1 Sc move by 1.1 to 2.7 Å.", "The crystal's gap in r²SCAN is 1.38 eV, and the swap leaves 2.0 electrons in levels about 0.2 eV under the conduction band. Further filled levels lie up to about 0.1 eV above the valence band. In so small a cell, the swap's energy can lie 0.5 eV from a lone one's.", "A learned potential (PET-OMat) gave DFT its first guesses. It also pushed the atoms around this pair to look for other minima, and the lowest that it reached in that way led DFT to the form that counts. Also relaxed: S1–Sc2 (4.59 Å) from its first guess, 0.13 eV higher; S1–Sc1 (4.51 Å) from its first guess, 0.32 eV higher; S2–Sc1 (4.61 Å) from a pushed guess, 0.41 eV higher; S1–Sc2 (4.47 Å) from its first guess, 0.54 eV higher; S2–Sc1 (4.61 Å) from its first guess, 0.59 eV higher; S1–Sc2 (4.47 Å) from a pushed guess, 0.62 eV higher; S1–Sc1 (4.51 Å) from a pushed guess, 0.62 eV higher. S2–Sc1 (2.61 Å), S1–Sc2 (2.61 Å), S2–Sc2 (2.57 Å), S2–Sc2 (2.58 Å), S2–Sc1 (2.56 Å) and S1–Sc1 (2.57 Å) don't count, since on relaxing one of the two atoms goes back to its own site. Further pairs were relaxed only with that potential, which puts S2–Sc1 (4.51 Å) and S2–Sc1 (4.44 Å) higher, though it can misrank them, but can't rule out S2–Sc2 (4.55 Å) and S2–Sc2 (4.58 Å)."]}, "run_times": {"this_property": ["The learned potential PET-OMat, relaxations of a supercell with an antisite pair, 2 runs (60 atoms): 31 s (6 defect positions) and 56 s (8 defect positions) on 16 vCPUs.", "r²SCAN relaxation in a fixed cell, 21 runs (60 atoms, 4 k-points): from 58 s (4 steps) to 8.8 min (spin-polarised, 8 steps) on 16 vCPUs, summing to 81 min.", "r²SCAN single point, 30 runs (60 atoms): from 34 s to 3.3 min (both of those: 4 k-points, spin-polarised) on 16 vCPUs, summing to 35 min.", "r²SCAN single point, 2 runs (20 atoms): 10 s (12 k-points) and 24 s (81 k-points) on 4 vCPUs (Intel Xeon).", "Together these used 31 vCPU-hours.", "Its runs, timed or not, include those on the perfect crystal."]}}